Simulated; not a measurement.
{"material": "amorphous Sn₈₀Zr₁₄Ge₆ oxide", "nominal_atomic_percent": {"Ge": 2.0, "O": 66.67, "Sn": 26.67, "Zr": 4.67}, "how_its_cells_were_made": "The learned potential PET-MAD-S 1.6 cooled 6 melts of about 101 atoms (starting temperature 3200 to 3700 K) at 69 to 81 K/ps, with its pressure corrected to DFT's, to 45% of their starting temperature, and then to 300 K in a few ps. VASP, in r²SCAN+rVV10 without spin, then relaxed each glass's atoms and volume at 0 K. Springs kept the hot anions from pairing. So fast a quench leaves more disorder than a real glass has, and the composition may really crystallise or unmix.", "cell": "Number 2 of 6. One cell's values scatter about the glass's.", "atoms_in_the_cell": {"Ge": 2, "O": 68, "Sn": 27, "Zr": 5}, "structure": {"method": "A learned potential's quench, last relaxed in r²SCAN+rVV10 by our DFT code.", "cubic_cell_side_angstrom": 10.758, "positions_angstrom": {"Ge": [[8.84, 2.79, 8.3], [10.14, 4.48, 1.79]], "O": [[8.63, 3.48, 1.63], [0.02, 4.09, 3.41], [5.56, 10.39, 1.21], [7.78, 4.45, 4.35], [9.27, 5.49, 6.2], [10.51, 3.27, 8.62], [9.01, 5.93, 2.32], [0.83, 7.65, 3.25], [5.67, 4.94, 6.08], [9.34, 9.78, 3.56], [2.03, 4.58, 8.85], [0.57, 3.59, 6.08], [10.35, 8.39, 1.05], [8.15, 3.32, 6.76], [10.22, 9.39, 6.1], [8.46, 10.36, 0.53], [4.98, 9.83, 6.72], [3.46, 0.83, 5.73], [3.88, 1.44, 2.04], [5.21, 8.17, 9.0], [7.65, 0.89, 2.9], [3.84, 8.08, 4.1], [2.81, 2.96, 4.05], [9.52, 8.66, 8.83], [2.79, 6.53, 1.59], [10.03, 6.11, 8.52], [1.09, 8.0, 7.83], [9.12, 1.82, 4.92], [7.69, 2.95, 9.57], [1.36, 7.12, 10.24], [0.34, 0.01, 8.84], [6.14, 6.16, 3.45], [6.27, 2.04, 0.77], [7.54, 10.31, 5.96], [10.58, 1.41, 2.55], [0.73, 3.48, 0.98], [7.56, 8.39, 2.56], [3.56, 3.64, 6.46], [3.84, 5.99, 9.84], [6.21, 5.08, 0.73], [2.36, 1.82, 8.02], [5.38, 10.31, 3.87], [7.82, 7.41, 7.34], [1.71, 0.59, 3.76], [3.45, 6.6, 7.21], [7.76, 7.45, 10.57], [9.84, 1.49, 10.42], [0.68, 0.9, 6.13], [7.05, 10.28, 9.12], [2.88, 9.63, 2.28], [8.69, 7.54, 4.8], [5.86, 2.15, 4.76], [10.59, 5.56, 0.43], [5.53, 3.56, 2.75], [3.53, 5.59, 4.18], [4.78, 3.27, 9.51], [3.1, 3.89, 1.23], [6.18, 7.89, 5.51], [4.49, 0.57, 9.65], [6.16, 5.49, 8.51], [8.75, 1.09, 7.8], [0.86, 6.29, 5.99], [2.01, 1.21, 0.39], [2.74, 9.05, 10.65], [2.8, 9.82, 8.17], [5.33, 7.67, 1.04], [2.14, 9.06, 5.55], [5.83, 1.66, 7.51]], "Sn": [[3.64, 10.66, 0.63], [9.91, 7.23, 10.18], [4.92, 3.53, 0.72], [9.12, 10.54, 9.33], [1.65, 8.21, 1.45], [6.22, 1.61, 9.5], [4.61, 3.9, 4.68], [1.09, 9.91, 7.14], [2.62, 7.05, 5.4], [6.92, 9.05, 0.78], [5.87, 6.59, 10.11], [2.13, 2.31, 5.91], [4.06, 0.52, 7.65], [7.25, 6.13, 5.65], [3.34, 10.09, 4.27], [8.92, 1.4, 1.48], [5.76, 1.27, 2.8], [7.25, 4.85, 2.46], [6.43, 8.86, 7.5], [9.61, 7.83, 2.98], [7.33, 1.54, 6.05], [0.57, 4.95, 7.55], [9.56, 3.83, 5.04], [0.97, 1.78, 9.54], [7.18, 9.22, 4.34], [4.44, 6.82, 2.71], [10.49, 0.34, 4.41]], "Zr": [[1.96, 5.18, 0.08], [1.85, 2.25, 2.34], [9.85, 7.54, 6.82], [2.86, 7.87, 8.89], [4.4, 4.82, 7.99]]}}, "density": {"method": "The volume that VASP's r²SCAN+rVV10 gave after the learned potential's quench.", "known_error": "It was 4% from the measured density (root mean square) in 45 oxide glasses and dense films.", "g_per_cm3": 6.53}, "thermal_conductivity": {"method": "Calculated by the harmonic theory of Allen and Feldman, in r²SCAN+rVV10 without spin, by our plane-wave PAW DFT code. That relaxed the cell's atoms again at its volume, to 0.003 eV/Å, and found its force constants by perturbation theory, at 500 eV and Γ. They were interpolated to 4×4×4 wavevectors, with the long-ranged forces of the Born charges. A mode's diffusivity sums its couplings to the others by the heat flux, and we gave that sum's delta function a Gaussian's standard deviation of 1.1 meV, which is four spacings of the lower half of the modes. The modes have Bose–Einstein statistics, and the structure is frozen at every temperature. Anharmonicity, the long free paths of sound waves, any electrons' heat and a film's interfaces are left out.", "known_error": "It usually reads low, and it failed its check on films. For about 55 bulk oxide glasses at room temperature, it gave a median 0.8 of the measured value, and 0.65 to 1.1 for eight in ten. About a quarter of those were measured as diffusivities, which we multiplied by our own heat capacities. For 19 oxide and nitride films the median was 0.8 too, but that range was 0.5 to 1.6, and it predicted the changes between one laboratory's films no better than assuming none. In–Zn and In–Ga–Zn oxides read 0.45 to 0.75, and no oxide of Hf or Zr could be checked. Other temperatures are nearly unchecked, and the cold values can be much lower still, as Si₃N₄'s was at 100 K.", "at_300_k_w_per_m_k": 0.895, "along_x_y_and_z_at_300_k_w_per_m_k": [0.885, 0.895, 0.906], "by_temperature_w_per_m_k": {"100 K": 0.454, "150 K": 0.625, "200 K": 0.747, "250 K": 0.834, "300 K": 0.895, "400 K": 0.971, "500 K": 1.01, "600 K": 1.04}}, "dielectric_response": {"method": "Perturbation theory in r²SCAN+rVV10 by our DFT code, on a shifted 2×2×2 mesh, with the ions' part from the harmonic modes at Γ. One soft mode can dominate that part in a cell.", "known_error": "These weren't themselves checked against measurements. In 356 oxide cells both constants were a median 2% above those of a method in VASP, whose static constant erred by about 25% against measured oxides. That one was 1.6 to 1.8 times too high for five of nine films with much La or Zr, and only 0.4 to 0.6 of the four highest measured constants, those of Nb₂O₅, SrTa₂O₆, LaLuO₃ and a bismuth borate.", "electronic_dielectric_constant": 4.49, "static_dielectric_constant": 17.3, "mean_born_charges_e": {"Ge": 3.51, "O": -2.16, "Sn": 4.23, "Zr": 5.05}}, "run_times": ["r²SCAN+rVV10 relaxation, perturbation theory with a field and Allen–Feldman sums in our DFT code (102 atoms): 628 s on 16 vCPUs (AMD EPYC)."]}